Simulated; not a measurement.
{"formula": "CdTeO3", "space_group": "Pnma", "property": "the band gap in LAK, TASK, mTASK or HLE17, semilocal stand-ins for a hybrid", "method": {"name": "a meta-GGA made for gaps, starting from the crystal as relaxed in r²SCAN", "program": "VASP 6.6.1", "settings": {"functional": "LAK"}, "run_in": "LAK", "in_general": "Each meta-GGA is self-consistent on the ground state's structure and magnetic order, without spin–orbit coupling. Against measured gaps, our mean signed errors for s–p semiconductors and for insulators over 4.5 eV were: TASK +0.1 and −0.5 eV, mTASK +0.4 and +0.5, LAK −0.2 and −2.4, HLE17 −0.3 and −1.7, and r²SCAN −0.6 and −2.5. All were low for oxides with empty d shells, and TASK averaged −0.7 in oxides and fluorides. VASP gives the levels, and our own scripts find the band edges. Any check in GPAW calls Libxc through a wrapper of our own for LAK and HLE17, and makes some of its PAW files afresh."}, "structure": {"cell": {"a": 7.493, "b": 14.566, "c": 11.082}, "sites": [["Cd", "8d", 0.0346, 0.0008, 0.2331], ["Cd", "8d", 0.216, 0.1327, 0.9781], ["Te", "4c", 0.1935, 0.25, 0.2311], ["Te", "4c", 0.4218, 0.25, 0.7304], ["Te", "8d", 0.1947, 0.085, 0.5008], ["O", "4c", 0.1543, 0.25, 0.8522], ["O", "4c", 0.3479, 0.25, 0.0971], ["O", "8d", 0.0195, 0.6501, 0.3327], ["O", "8d", 0.0569, 0.1519, 0.1712], ["O", "8d", 0.083, 0.5965, 0.0772], ["O", "8d", 0.1358, 0.5207, 0.5915], ["O", "8d", 0.2338, 0.5085, 0.8685]], "relaxed_in": "r²SCAN", "starting_structure": "a measured one from the Crystallography Open Database"}, "values": {"band_gap_in_LAK_in_eV": 3.17, "excess_of_the_least_direct_gap_over_the_band_gap_in_LAK_in_eV": 0.09}, "notes_on_the_results": {"notes": ["Band gap in LAK, by VASP, on the structure that r²SCAN gave: 3.17 eV, indirect, from Γ to a point near k = (0.29, 0, 0). At their nearest, the two edges' k-points lie 0.24 Å⁻¹ apart. The least direct gap is 3.27 eV, at a point near k = (0.09, 0, 0). Here k is in the reciprocal axes of the conventional cell.", "Band gap in r²SCAN itself, by our DFT code in the ground state: 3.07 eV, indirect, from Γ to a point near k = (0.29, 0, 0)."]}, "run_times": {"this_calculation": ["VASP, LAK ground state and band-edge search (80 atoms, 12 k-points): 70 min on 60 vCPUs (Intel Xeon)."]}}